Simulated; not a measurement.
{"formula": "Y2CoRh", "space_group": "P4/mmm", "property": "relaxed structure and formation energy", "method": {"name": "r²SCAN", "program": "dft", "known_error": "On magnetic metals in our tests, it missed measured formation enthalpies by 0.08 eV per atom and volumes by 2% on average. Its competing phases and elements may have used any of our builds. Put on one zero, their energies agreed within 0.13 meV per atom in nine of ten, but about one magnetic run in fifty ended in another state."}, "notes": ["A learned potential took the relaxation's first steps, and DFT finished it. No distortion of lower symmetry was looked for, except any that an order of spins or orbitals brings, so the crystal may be unstable against one.", "The hull is built from a list of measured and predicted phases of these elements, in the same method. Most of those were relaxed by a learned potential and then loosely by DFT, which in a few left the potential's cell as it was.", "In our tests the cohesive energies of 22 transition metals missed by 0.4 eV per atom on average, and a compound carries its elements' errors in proportion.", "The states at the Fermi level are averaged over about 0.1 eV.", "The formation energy is relative to hcp Y (ferromagnetic in r²SCAN, unlike the real metal; the moments lower that metal by about 40 meV per Y atom), ferromagnetic fcc Co (lower in r²SCAN than its usual form) and fcc Rh.", "r²SCAN puts the magnetic metals Cr, Fe and Co too low in energy beside many of their compounds, so one that has been made can seem unstable, most of all where that element is among its competing phases. In our tests, the formation energies of CoSb, Co₂P, Zr₂Co, HfCo₂, FeGe, FeSi and Cr₃Si lay about 0.1 to 0.2 eV per atom above measured ones, but those of Pt's alloys with Cr or Fe (CrPt₃, FePt, FePt₃ and Fe₃Pt) lay about as far below.", "r²SCAN can give a metal moments that are too large, or that the real one lacks, and can choose the wrong order."], "structure": {"cell": {"a": 3.401, "c": 6.819}, "sites": [["Y", "2g", 0, 0, 0.2481], ["Co", "1c", 0.5, 0.5, 0], ["Rh", "1d", 0.5, 0.5, 0.5]], "relaxed_in": "r²SCAN", "before_relaxation": {"source": "a calculated one from the Alexandria database", "space_group": "P4/mmm", "cell": {"a": 3.392, "c": 6.829}, "sites": [["Y", "2g", 0, 0, 0.2441], ["Co", "1c", 0.5, 0.5, 0], ["Rh", "1d", 0.5, 0.5, 0.5]]}}, "values": {"formation_energy_eV_per_atom": -0.488, "energy_above_hull_meV_per_atom": 48, "cohesive_energy_eV_per_atom": 5.09, "band_gap_eV": 0.0, "states_at_fermi_level_per_eV_per_atom": 0.36, "unenhanced_sommerfeld_coefficient_mJ_per_K2_per_mol_of_atoms": 0.86, "density_g_per_cm3": 7.15, "volume_Å3_per_atom": 19.72, "magnetic_order": "ferrimagnetic", "kind_of_order_is_decided_in_this_method": true, "net_moment_μB_per_formula_unit": 0.35, "dimensions_of_bonding": 3, "is_polar": false, "nearest_neighbours_Å": {"Y–Co": 2.94, "Y–Rh": 2.96}, "neighbours": {"Y": "4 Co at 2.94 Å, 4 Rh at 2.96 Å and 6 Y (1 at 3.38, 4 at 3.40 and 1 at 3.44 Å)", "Co": "8 Y at 2.94 Å, 4 Co at 3.40 Å and 2 Rh at 3.41 Å", "Rh": "8 Y at 2.96 Å, 4 Rh at 3.40 Å and 2 Co at 3.41 Å"}, "lowest_mixture_of_other_formulas": [{"formula": "Y5Rh3", "space_group": "P4/ncc", "share_of_atoms": 0.625, "formation_energy_eV_per_atom": -0.737, "structure_is_by_analogy": true}, {"formula": "Y3Co8", "space_group": "Im-3m", "share_of_atoms": 0.344, "formation_energy_eV_per_atom": -0.14, "structure_is_by_analogy": true}, {"formula": "YRh", "space_group": "Pm-3m", "share_of_atoms": 0.031, "formation_energy_eV_per_atom": -0.874, "structure_is_from": "the Materials Project"}], "energy_above_that_mixture_meV_per_atom": 48}, "notes_on_the_results": {"notes": ["Another structure of this formula, one built by analogy in space group Fm-3m, lies 1 meV per atom below the crystal, which counts as a tie, and has nearly the same volume."]}, "run_times": {"relaxation_and_ground_state": ["The learned potential PET-OMat, first guess at the structure, which DFT may not use (4 atoms): 15 s on 4 vCPUs (AMD EPYC).", "r²SCAN single point, 13 runs: from 6 s (4 atoms, 384 k-points, light settings) to 28 s (16 atoms, 100 k-points, spin-polarised, light settings) on 4 vCPUs, summing to 3.3 min.", "r²SCAN single point, 2 runs (spin-polarised): 13 s (16 atoms, 128 k-points, light settings) and 18 s (8 atoms, 500 k-points) on 16 vCPUs (AMD EPYC).", "r²SCAN relaxation (4 atoms, 486 k-points, spin-polarised, 5 steps): 19 s on 4 vCPUs (AMD EPYC).", "r²SCAN relaxation, 4 runs (spin-polarised): from 14 s (8 atoms, 256 k-points, 5 steps) to 20 s (4 atoms, 2,700 k-points, 4 steps) on 16 vCPUs (AMD EPYC), summing to 66 s.", "r²SCAN single point with band energies (4 atoms, 2,700 k-points, bands at 256 k-points, spin-polarised): 13 s on 16 vCPUs (AMD EPYC).", "Together these used 45 vCPU-minutes."]}}